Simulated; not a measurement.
{"formula": "Cs2RbHg3F12", "space_group": "C2", "property": "band gap", "method": {"name": "HSE06, without phonons or spin–orbit coupling, but for the values that name the coupling", "program": "dft", "known_error": "We have no test on such magnets, and in our tests on 44 magnetic insulators of 3d metals HSE06 missed the measured gap by 0.7 eV on average."}, "notes": ["Whether the gap is direct is judged in the zone of the magnetic cell, which is twice as large as the crystal's primitive cell and folds its bands.", "That is with the moments along c, and is only an estimate, since a magnet's band edges may be other states in the two methods.", "The remaining notes are on the crystal's structure and ground state.", "The crystal's structure is within 0.1 Å of space group C2/m.", "r²SCAN can choose the wrong magnetic order, or give one to a crystal that really has none."], "caution": "The crystal's structure or ground state is in some doubt; see the notes after the results.", "structure": {"cell": {"a": 13.65, "b": 8.131, "c": 7.38, "beta": 120.68}, "sites": [["Cs", "4c", 0.1211, 0, 0.3853], ["Rb", "2a", 0, 0.4988, 0], ["Hg", "2b", 0, 0.4976, 0.5], ["Hg", "4c", 0.2498, 0.2495, 0.9994], ["F", "4c", 0.0632, 0.2969, 0.7455], ["F", "4c", 0.0637, 0.6979, 0.7457], ["F", "4c", 0.1407, 0.4967, 0.4776], ["F", "4c", 0.1789, 0.9989, 0.9719], ["F", "4c", 0.2046, 0.3014, 0.2142], ["F", "4c", 0.2047, 0.6977, 0.2147]], "relaxed_in": "r²SCAN", "starting_structure": "a calculated one from the Alexandria database"}, "values": {"band_gap_eV": 1.24, "gap_type": "indirect", "least_direct_gap_eV": 1.3, "band_gap_with_spin_orbit_eV": 1.2, "sizes_of_the_largest_moments_within_atomic_spheres_μB": {"Hg": 0.33, "F": 0.18}}, "ground_state": {"method": "r²SCAN", "program": "dft", "energy_above_hull_meV_per_atom": 23, "band_gap_eV": 0.23, "band_gap_with_spin_orbit_eV": 0.19, "magnetic_order": "antiferromagnetic"}, "notes_on_the_results": {"notes": ["The gap with spin–orbit coupling is HSE06's, less the 0.04 eV that the coupling takes from the gap in r²SCAN on this structure.", "The coupling changes the ground state's gap by at most a third, and on average narrows its direct gaps by under a third of the least one, so the bands are taken not to be inverted by it.", "The remaining notes are on the crystal's structure and ground state.", "The crystal's relaxation began in space group R-3m with 18 atoms in the primitive cell, and didn't keep that symmetry.", "The ground state's band edges weren't searched for again with spin–orbit coupling, so its gap with that may be too wide."]}, "run_times": {"this_property": ["HSE06 single point with band energies, 2 runs (36 atoms, 12 k-points, spin-polarised): 2.8 min (bands at 5 k-points) and 2.9 min (bands at 10 k-points) on 32 vCPUs (Intel Xeon)."]}}